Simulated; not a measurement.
{"formula": "Ba0.369Sr0.631O", "space_group": "Fm-3m", "property": "random alloy", "of": {"alloy": "Ba1-xSrxO", "x": 0.631}, "method": {"name": "r²SCAN on a special quasirandom cell of 130 atoms, at 0 K and without the entropy of mixing; the gap is HSE06's without spin–orbit coupling, self-consistent on one k-point, plus what a dense mesh adds in the end members, and with degenerate band edges averaged", "program": "The DFT code, and icet 4.0 for the arrangement", "known_error": "In our tests on four oxides of alkali or alkaline-earth metals to which it gave over 4 eV, HSE06 was 1.0 to 1.7 eV narrower than the measured band gap."}, "notes": ["The gap with spin–orbit coupling is HSE06's, less the 0.04 eV that the coupling takes from the end members' gaps in r²SCAN, in proportion.", "That figure is of the gap at X, which is 3.32 eV in BaO and 4.89 in SrO.", "The distances are means over each shared site's 6 nearest atoms.", "The formation energy is relative to fcc Sr (ferromagnetic in r²SCAN, unlike the real metal; the moments lower it by about 8 meV per atom), bcc Ba and O₂ molecules.", "Our list of phases has no other structure of this formula, so none was compared.", "In hindsight, the tests on four oxides probably overstate HSE06's error by about a fifth, since for Li₂O and CaO they set its indirect gap against a measured one that is probably direct. With its direct gaps for those two, HSE06 is about 0.8 to 1.35 eV too narrow."], "caution": "Some of these results are doubtful; see the notes after them.", "values": {"band_gap_eV": 4.01, "band_gap_with_spin_orbit_eV": 3.97, "gap_type": null, "bowing_at_this_x_eV": null, "end_members_gaps_in_this_structure_eV": {"BaO": 3.32, "SrO": 4.79}, "mixing_energy_meV_per_atom": 25.0, "interaction_parameter_eV_per_shared_site": 0.214, "formation_energy_eV_per_atom": -2.871, "density_g_per_cm3": 5.42, "volume_Å3_per_atom": 18.7, "volume_above_vegards_law_percent": 0.3, "mean_nearest_neighbour_distances_Å": {"Ba–O": 2.72, "Sr–O": 2.62}}, "structure": {"cell": {"a": 5.308}, "sites": [[{"Ba": 0.369, "Sr": 0.631}, "4a", 0, 0, 0], ["O", "4b", 0.5, 0.5, 0.5]], "relaxed_in": "r²SCAN", "starting_structure": "one between the relaxed BaO and SrO, both begun in the structure of BaO, which is a measured one from the Crystallography Open Database"}, "ground_state": {"method": "r²SCAN", "program": "dft", "energy_above_hull_meV_per_atom": 25}, "notes_on_the_results": {"notes": ["The valence top has only 30% of its weight at X, unlike an end member's, so the gap counts as neither direct nor indirect. It may be narrower in a larger cell.", "The bowing has no value, since a band edge is unlike the end members'. Taken as they stand, the gaps would give 1.28 eV.", "The structure is the supercell's average, in BaO's symmetry, and the atoms lie up to 0.21 Å from its sites. A learned potential took the relaxation's first steps, and DFT finished it."]}, "run_times": {"this_property": ["The learned potential PET-MAD, first guess at the structure, which DFT may not use, 2 runs (2 atoms): 9 to 14 s each on 4 vCPUs (AMD EPYC).", "r²SCAN single point, 6 runs (2 atoms): from 4 s (6×6×6 k-mesh, spin-polarised) to 7 s (520 k-points) on 4 vCPUs, summing to 29 s.", "r²SCAN relaxation, 2 runs (2 atoms, 4 steps): 4 s (7×7×7 k-mesh) and 5 s (6×6×6 k-mesh) on 4 vCPUs.", "r²SCAN relaxation (130 atoms, 2×2×2 k-mesh, 5 steps): 2.4 min on 16 vCPUs (AMD EPYC).", "r²SCAN single point with band energies, 8 runs (2 atoms): from 4 s (6×6×6 k-mesh, bands at 17 k-points) to 5 s (6×6×6 k-mesh, bands at 68 k-points) on 4 vCPUs, summing to 33 s.", "r²SCAN single point with band energies (130 atoms, 1 k-point, bands at 4 k-points): 39 s on 16 vCPUs (AMD EPYC).", "The learned potential PET-MAD, relaxations of the shaken end members, with the choice of their supercell (130 atoms): 64 s on 4 vCPUs (AMD EPYC).", "HSE06 single point with band energies, 4 runs (2 atoms, bands at 2 k-points): from 4 s (5×5×5 k-mesh) to 8 s (65 k-points) on 16 vCPUs (AMD EPYC), summing to 23 s.", "icet and the learned potential PET-MAD, search for a special quasirandom structure, and its relaxation to start DFT from (130 atoms): 59 s on 4 vCPUs (AMD EPYC).", "r²SCAN+SOC single point with band energies, 2 runs (2 atoms, 65 k-points, bands at 2 k-points): 5 to 6 s each on 4 vCPUs (AMD EPYC).", "HSE06 single point with unfolded bands (130 atoms, 1 k-point, bands at 2 k-points): 21 min on 32 vCPUs (AMD EPYC).", "Together these used 12 vCPU-hours.", "Its runs, timed or not, include those on its pure end members."]}}